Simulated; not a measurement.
{"formula": "Fe4Ge", "space_group": "I4/m", "property": "relaxed structure and formation energy", "method": {"name": "r²SCAN", "program": "dft", "known_error": "On magnetic metals in our tests, it missed measured formation enthalpies by 0.08 eV per atom and volumes by 2% on average. Its competing phases and elements may have used one too. Put on one zero, their energies agreed within 0.13 meV per atom in nine of ten, but about one magnetic run in fifty ended in another state."}, "notes": ["A learned potential took the relaxation's first steps, and DFT finished it. No distortion of lower symmetry was looked for, except any that an order of spins or orbitals brings, so the crystal may be unstable against one.", "The hull is built from a list of measured and predicted phases of these elements, in the same method. Most of those were relaxed by a learned potential and then loosely by DFT, which in a few left the potential's cell as it was.", "In our tests the cohesive energies of 22 transition metals missed by 0.4 eV per atom on average, and a compound carries its elements' errors in proportion.", "The states at the Fermi level are averaged over about 0.1 eV.", "The formation energy is relative to ferromagnetic bcc Fe and diamond Ge.", "r²SCAN puts the magnetic metals Cr, Fe and Co too low in energy beside many of their compounds, so one that has been made can seem unstable, most of all where that element is among its competing phases. In our tests, the formation energies of CoSb, Co₂P, Zr₂Co, HfCo₂, FeGe, FeSi and Cr₃Si lay about 0.1 to 0.2 eV per atom above measured ones, but those of Pt's alloys with Cr or Fe (CrPt₃, FePt, FePt₃ and Fe₃Pt) lay about as far below.", "r²SCAN can give a metal moments that are too large, or that the real one lacks, and can choose the wrong order."], "caution": "Some of these results are doubtful; see the notes after them.", "structure": {"cell": {"a": 6.333, "c": 3.029}, "sites": [["Fe", "8h", 0.1934, 0.3941, 0], ["Ge", "2a", 0, 0, 0]], "relaxed_in": "r²SCAN", "before_relaxation": {"source": "a calculated one from the Alexandria database", "space_group": "I4/m", "cell": {"a": 6.275, "c": 3.021}, "sites": [["Fe", "8h", 0.1948, 0.3979, 0], ["Ge", "2a", 0, 0, 0]]}}, "values": {"formation_energy_eV_per_atom": -0.031, "energy_above_hull_meV_per_atom": 36, "cohesive_energy_eV_per_atom": 4.54, "band_gap_eV": 0.0, "states_at_fermi_level_per_eV_per_atom": 0.54, "unenhanced_sommerfeld_coefficient_mJ_per_K2_per_mol_of_atoms": 1.28, "density_g_per_cm3": 8.09, "volume_Å3_per_atom": 12.15, "magnetic_order": "ferromagnetic", "kind_of_order_is_decided_in_this_method": true, "net_moment_μB_per_formula_unit": 10.29, "dimensions_of_bonding": 3, "is_polar": false, "nearest_neighbours_Å": {"Fe–Fe": 2.48, "Fe–Ge": 2.55}, "neighbours": {"Fe": "9 Fe (6 at 2.48 to 2.49 and 3 at 2.79 to 2.91 Å) and 3 Ge (2 at 2.55 and 1 at 2.78 Å)", "Ge": "12 Fe (8 at 2.55 and 4 at 2.78 Å) and 2 Ge at 3.03 Å"}, "lowest_mixture_of_other_formulas": [{"formula": "Fe3Ge", "space_group": "Pm-3m", "share_of_atoms": 0.667, "formation_energy_eV_per_atom": -0.075, "structure_is_from": "the Materials Project"}, {"formula": "Fe9Ge", "space_group": "C2/m", "share_of_atoms": 0.333, "formation_energy_eV_per_atom": -0.05, "structure_is_by_analogy": true}], "energy_above_that_mixture_meV_per_atom": 36}, "notes_on_the_results": {"notes": ["Another structure of this formula, one built by analogy with a form of Pd₄Ge, in space group P-1, lies 31 meV per atom below the crystal. That structure has a formation energy of −0.062 eV per atom and 12.1 Å³ per atom, and is listed with 10 atoms in its primitive cell. On its own mesh of k-points, that structure's gap is zero in r²SCAN.", "The relaxed crystal is itself among the listed phases, one from Alexandria."]}, "run_times": {"relaxation_and_ground_state": ["The learned potential PET-OMat, first guess at the structure, which DFT may not use (5 atoms): 7 s on 4 vCPUs (Intel Xeon).", "r²SCAN single point, 8 runs (5 atoms): from 7 s (160 k-points, spin-polarised) to 22 s (1,029 k-points, spin-polarised, light settings) on 4 vCPUs (AMD EPYC), summing to 1.9 min.", "r²SCAN single point, 9 runs (spin-polarised): from 7 s (10 atoms, 648 k-points, light settings) to 22 s (20 atoms, 320 k-points, light settings) on 16 vCPUs (AMD EPYC), summing to 1.9 min.", "r²SCAN relaxation, 5 runs (spin-polarised): from 6 s (5 atoms, 648 k-points, 6 steps) to 56 s (10 atoms, 336 k-points, 17 steps) on 16 vCPUs (AMD EPYC), summing to 2.2 min.", "r²SCAN single point with band energies (5 atoms, 1,536 k-points, bands at 550 k-points, spin-polarised): 12 s on 16 vCPUs (AMD EPYC).", "Together these used 77 vCPU-minutes."]}}